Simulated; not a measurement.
{"formula": "Cu3PS4", "space_group": "Pmn2_1", "property": "point defect", "of": {"defect": "Mg on Cu's site", "site": ["Cu", "2a", 0, 0.1514, 0]}, "method": {"name": "HSE06 supercell at one k-point, with the atoms held where r²SCAN left them after a search in PBEsol, and corrected for its size", "program": "VASP 6.6.1, with our DFT code for the band gap and the permittivities, and pydefect 0.10.1 for the correction", "known_error": "Twenty donors' levels were 0.13 eV from measured ones on average, but the eight deeper than 0.1 eV were 0.3 off and the worst 1.2."}, "notes": ["Only the nearest neighbours are listed, so longer bonds may be left out.", "The remaining notes are on the crystal's structure and ground state.", "r²SCAN puts Cu's and Ag's filled d levels too high, so such a compound's gap is typically 0.6 to 1.1 eV too narrow, and can close."], "caution": "Some of these results are doubtful; see the notes after them.", "structure": {"cell": {"a": 7.22, "b": 6.291, "c": 6.038}, "sites": [["Cu", "2a", 0, 0.1514, 0], ["Cu", "4b", 0.2471, 0.3248, 0.4924], ["P", "2a", 0, 0.8256, 0.5027], ["S", "2a", 0, 0.1355, 0.6231], ["S", "2a", 0, 0.8213, 0.158], ["S", "4b", 0.2372, 0.668, 0.6183]], "relaxed_in": "r²SCAN", "starting_structure": "a measured one from the Crystallography Open Database"}, "values": {"host_band_gap_eV": 2.24, "stable_charges": [1, 0, -1], "transition_levels": [{"charges": "+1/0", "above_valence_band_eV": null, "below_conduction_band_eV": null}, {"charges": "0/-1", "above_valence_band_eV": null, "below_conduction_band_eV": null}]}, "ground_state": {"method": "r²SCAN", "program": "our DFT code", "energy_above_hull_meV_per_atom": 0, "magnetic_order": "none"}, "notes_on_the_results": {"notes": ["Charges from +1 to −1 were calculated, in a supercell of 64 atoms whose images lie 11.3 Å apart. There, at one mean-value k-point, away from Γ, VASP relaxed ten defect structures with PBEsol, and then, with r²SCAN, the best at each charge that the defect held. A relaxation stops, often at its first step in the second functional, once it is predicted to gain under 4 meV more in the first or 8 meV in the second, and that gain is counted. One that runs out of steps may have up to 50 meV left. The size correction (after Kumagai and Oba) uses a static permittivity of 9.6 to 10.2 by axis. Of two sites it is on the one that is lowest at a charge of +1, by 0.11 eV in PBEsol. Its other charges were started only there, and on another site its levels may differ.", "VASP then ran HSE06 on three of the defect's structures and on the perfect cell, with the atoms held. Those are the states that were stable in r²SCAN or might become so, and the hybrid hasn't tested any other charge. The valence-band top is the perfect cell's highest level, moved by r²SCAN's step from its k-point to the true top, and the gap of 2.2 eV is HSE06's by our DFT code.", "A carrier is widely spread in the hybrid. In so small a cell its exchange with itself and the size correction then make its level too deep, so that isn't settled.", "As the Fermi level rises through the gap, the defect's charge goes from +1 to 0, then −1. (+1/0) isn't settled, and came out 1.99 eV above the valence-band top and 0.25 eV below the conduction-band bottom. (0/−1) isn't settled, and came out 2.02 eV above the valence-band top and 0.23 eV below the conduction-band bottom.", "Counting from the valence-band top, the study from r²SCAN's energies, in the same gap, has (+1/−1) at 1.87 eV.", "At a charge of +1, it has 4 S at 2.39 to 2.44 Å, where Cu had 4 S at 2.28 to 2.32 Å. At a charge of 0, with one unpaired electron and 63% of the atoms' spin on two P and four S, it has 4 S at 2.37 to 2.43 Å, where Cu had 4 S at 2.28 to 2.32 Å. At a charge of −1, it has 4 S at 2.32 to 2.41 Å, where Cu had 4 S at 2.28 to 2.32 Å.", "At a charge of 0 a carrier has a wide orbital, which in so small a cell gains up to 0.12 eV too much by exchange with itself, so it may be bound that much less."]}, "run_times": {"this_property": ["Our DFT code, r²SCAN single point (16 atoms, 36 k-points): 8 s on 4 vCPUs (AMD EPYC).", "Our DFT code, HSE06 single point with band energies (16 atoms, 54 k-points, bands at 3 k-points): 85 s on 16 vCPUs (AMD EPYC).", "Our DFT code, r²SCAN single point with band energies (16 atoms, 64 k-points, bands at 4 k-points): 13 s on 4 vCPUs (AMD EPYC).", "Our DFT code, r²SCAN DFPT Γ-point phonons, permittivity and Born charges with their ground state (16 atoms, 96 k-points, further k-points of its own for the field's response): 80 s on 16 vCPUs (AMD EPYC).", "pydefect, finite-size charge corrections, 15 runs: 2 to 4 s each on 4 vCPUs, summing to 37 s.", "Its runs, timed or not, include those on the perfect crystal, and the semilocal search for the defect's structures."]}}